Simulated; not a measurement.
{"formula": "Ta2O5", "space_group": "C2/c", "property": "a dopant's or impurity's charge states, levels and formation energy", "of": {"defect": "Bi on Ta's site"}, "series": ["Guests on Ta's site in Ta2O5 (C2/c)", "Bi on Ta's site in different crystals"], "results": {"r²SCAN": {"method": {"name": "r²SCAN supercell at one k-point, searched from several starting structures in PBEsol, corrected for its size, and set against HSE06's band edges, with the energies of the states that are stable or nearly so from a larger supercell of 168 atoms", "program": "VASP 6.6.1 for the supercells and the alignment of the band edges, and our DFT code for the host's permittivities, gap in HSE06 and competing phases, with our own scripts for the search, the relaxations and the size correction", "known_error": "As it's run here, against 16 measured levels of s and p elements on a site (12 in Si or Ge), this method was 0.09 eV off on average, or 7% of the gap (34% at worst), where guessing mid-gap is 31% off. That passed our mark. It gave no value for 2 more. The tests of the method as it's run here weren't blind: the calculation, and our rules for which values count, were refined after results on those cases had been seen, though nothing was fitted to them. Localised holes have come out as much as 0.8 eV too deep, which for Zn in Ga₂O₃ was 108% of the measured depth. Formation energies were checked only for 8 interstitial 3d metals in Si, and were 0.43 eV (16%) from measured ones on average, and mostly too low.", "formation_energies": "They are VASP's, all raised by 0.08 eV, which is our DFT code's difference from it on single points at a charge of −2, each with its own elements. That is because VASP's PAW files here are lighter. At a charge of 0 the shifted energy still lies about 0.13 eV above our DFT code's."}, "values": {"host_band_gap_in_HSE06_eV": 4.74, "stable_charges": [1, 0, -2], "further_charges_may_be_stable": true, "transition_levels": [{"charges": "+1/0", "rests_on": "the carrier's orbital in the distorted cell without it, which avoids self-interaction", "above_valence_band_eV": 0.67, "below_conduction_band_eV": 4.07, "kind": "hole localised at the defect"}, {"charges": "0/-2", "above_valence_band_eV": 2.34, "below_conduction_band_eV": 2.4}], "formation_energy_with_fermi_level_at_valence_band_top_eV": {"+1": 2.12, "0": 2.79, "-1": 5.27, "-2": 7.46}, "formation_energy_with_fermi_level_in_mid_gap_eV": 2.72, "growth_for_these_energies": {"favours_the_defect": "most", "chemical_potentials_from_elements_at_0_K_eV": {"Bi": -2.35, "Ta": -8.07}, "in_equilibrium_with": ["O₂ gas at 1000 K and 1 bar", "solid BiTa₇O₁₉ from the Materials Project"]}, "unpaired_electrons": {"+1": 1, "0": 0, "-2": 0}, "capture_of_a_carrier": {"charge_before": -1, "captures": "hole", "zero_phonon_line_eV": 2.48, "relaxation_energy_eV": 0.93, "mean_phonon_energy_meV": 70, "huang_rhys_factor": 13.3, "classical_barrier_to_nonradiative_capture_eV": 0.64, "emission_peak_if_radiative_eV": 1.54, "emission_width_at_300_K_eV": 0.64}}, "bader_charges": {"method": "Bader's partition of r²SCAN's density in our DFT code, on VASP's structures and spins, in units of e. They are usually much smaller than formal charges.", "by_the_cell's_charge": {"+2": {"guest": 2.66, "atom_that_it_replaces": 3.05, "nearest_neighbours": [{"element": "O", "count": 6, "mean_charge": -0.98, "in_the_perfect_crystal": -1.23}]}, "0": {"guest": 2.72, "atom_that_it_replaces": 3.05, "nearest_neighbours": [{"element": "O", "count": 6, "mean_charge": -1.18, "in_the_perfect_crystal": -1.23}]}, "−2": {"guest": 2.1, "atom_that_it_replaces": 3.05, "nearest_neighbours": [{"element": "O", "count": 6, "mean_charge": -1.21, "in_the_perfect_crystal": -1.23}]}}}, "second_code": {"method": "Our DFT code repeated the stable states in r²SCAN as single points on VASP's structures and spins, with its own PAW files and its own energies of the elements. It then searched each for a lower electronic state, with the spin free and the atoms held. The structures, the band edges, any change in a larger supercell and any hydrogen-like estimate are taken from the first calculation, so those aren't checked. For a localised carrier only the closed shell at its structure was repeated, since its energy is taken from that.", "levels_above_valence_band": {"(+1/0)": {"VASP_eV": 0.67, "dft_eV": 0.66, "difference_as_percent_of_the_gap": -0.1}, "(0/−2)": {"VASP_eV": 2.34, "dft_eV": 2.4, "difference_as_percent_of_the_gap": 1.4}}, "formation_energy_from_the_elements_in_mid_gap": {"VASP_eV": 8.35, "dft_eV": 8.44, "difference_as_percent": 1.0}, "search_by_charge": {"+2": "It found no state more than 0.05 eV lower.", "0": "It found no state more than 0.05 eV lower.", "−2": "It found no state more than 0.05 eV lower."}}, "g0w0": {"method": "Our DFT code ran G₀W₀ from r²SCAN, without spin–orbit coupling, on the host's own cell, with a k-mesh of 3×3×3, and on the defect's closed shells, with the supercell's 70 sites and one k-point. A closed shell's quasiparticle gives the level with the atoms held, and our own code corrects that for the cell's size, taking its charge as a point. VASP's energy of the relaxation that follows is added where an electron leaves, and subtracted where one arrives. A level that takes several electrons at once is the mean of its steps. These levels weren't converged in the cell's size or checked against measurements, and a d or f level can depend strongly on the functional from which G₀W₀ starts.", "host's_gap_eV": 4.9, "levels": {"(0/−2)": {"r²SCAN's_level_as_percent_of_HSE06's_gap": 49, "G₀W₀'s_level_above_its_valence_band_eV": 2.24, "as_percent_of_its_gap": 46, "steps": [{"from_charge": 0, "to_charge": -1, "G₀W₀'s_level_with_the_atoms_held_eV": 3.52, "r²SCAN's_relaxation_energy_eV": 1.02}, {"from_charge": -2, "to_charge": -1, "G₀W₀'s_level_with_the_atoms_held_eV": 1.22, "r²SCAN's_relaxation_energy_eV": 0.71, "change_in_a_larger_supercell_eV": 0.07}]}}}}, "HSE06": {"method": {"name": "HSE06 supercell at one k-point, with the atoms relaxed from where r²SCAN left them after a search in PBEsol, and corrected for its size, with r²SCAN's changes of energy in a larger supercell of 168 atoms", "program": "Our DFT code, after the semilocal runs in VASP 6.6.1, with our own scripts for the search, the relaxations and the size correction", "known_error": "As it's run here, against 18 measured levels of s and p elements on a site (13 in Si or Ge), this method was 0.08 eV off on average, or 9% of the gap (36% at worst), and mostly too high, where guessing mid-gap is 32% off. That passed our mark. The tests of the method as it's run here weren't blind: the calculation, and our rules for which values count, were refined after results on those cases had been seen, though nothing was fitted to them. It usually binds a localised hole less deeply than the study in r²SCAN does."}, "values": {"host_band_gap_eV": 4.75, "stable_charges": [1, 0, -2], "further_charges_may_be_stable": true, "transition_levels": [{"charges": "+1/0", "above_valence_band_eV": 0.61, "below_conduction_band_eV": 4.14}, {"charges": "0/-2", "above_valence_band_eV": 2.42, "below_conduction_band_eV": 2.33}]}}, "DD-RSH-CAM": {"method": {"name": "DD-RSH-CAM supercell at one k-point, with the atoms relaxed from where r²SCAN left them after a search in PBEsol, and corrected for its size, with r²SCAN's changes of energy in a larger supercell of 168 atoms", "program": "Our DFT code, after the semilocal runs in VASP 6.6.1, with our own scripts for the search, the relaxations and the size correction", "known_error": "As it's run here, against 16 measured levels of s and p elements on a site (13 in Si or Ge), this method was 0.10 eV off on average, or 10% of the gap (42% at worst), and mostly too high, where guessing mid-gap is 31% off. That passed our mark. It gave no value for 2 more. The tests of the method as it's run here weren't blind: the calculation, and our rules for which values count, were refined after results on those cases had been seen, though nothing was fitted to them. Localised holes have come out over 1 eV too deep, which for Li in MgO is over 150% of the measured depth."}, "values": {"host_band_gap_eV": 5.64, "stable_charges": [1, 0, -2], "further_charges_may_be_stable": true, "transition_levels": [{"charges": "+1/0", "above_valence_band_eV": 1.48, "below_conduction_band_eV": 4.16}, {"charges": "0/-2", "above_valence_band_eV": 3.06, "below_conduction_band_eV": 2.58}]}}}, "agreement": "The functionals r²SCAN, HSE06 and DD-RSH-CAM agree that this defect can turn positive (a donor level) or negative (an acceptor level), and that it is stable at a charge of +1, 0 and −2. A level counts here however deep it is, and needn't dope the crystal. Further charges may be stable in each. Of the levels that can be compared, (+1/0) differs most: r²SCAN, HSE06 and DD-RSH-CAM put it 14%, 13% and 26% of the way up their gaps, and differ by 13% of the gap. These results aren't independent: the hybrids start from r²SCAN's structures and spins, or from each other's, and try no other charge, and r²SCAN takes HSE06's band edges.", "formation_energy_from_the_elements_in_mid_gap": {"about": "The guest comes from its element at 0 K, and any atom that it replaces returns to its own, so no compound limits their chemical potentials. The Fermi level is in the middle of HSE06's gap, and each method has its own lowest charge there. The elements have r²SCAN's structures and magnetic orders in each method, but for weak moments and moves worth under 0.05 eV, and any change that r²SCAN found in a larger supercell is added in each. Unless it's noted otherwise, the r²SCAN and rev-vdW-DF2 values are VASP's, shifted by our DFT code's difference from it on single points in r²SCAN. The HSE06 value comes from the same code and supercells as its levels, with no dispersion forces. The rev-vdW-DF2 value comes from single points in VASP on r²SCAN's structures and spins, at each charge within 0.5 eV of the lowest in r²SCAN. HSE06's and rev-vdW-DF2's formation energies haven't been checked against measurements. The charge in mid-gap is −2 in r²SCAN, 0 in HSE06, −2 in rev-vdW-DF2. HSE06's value rests on elemental Ta, and a hybrid is poorly suited to a metal with partly filled d bands.", "r²SCAN": {"program": "VASP, shifted towards our DFT code", "charge": -2, "energy_eV": 8.44}, "HSE06": {"program": "our DFT code", "charge": 0, "energy_eV": 8.53, "by_charge_with_fermi_level_at_valence_band_top_eV": {"+1": 7.92, "0": 8.53, "−2": 13.36}}, "rev-vdW-DF2": {"program": "VASP, shifted towards our DFT code", "charge": -2, "energy_eV": 7.88}, "agreement": {"on_the_sign": "they agree", "spread_eV": 0.65, "spread_as_percent_of_the_mean_size": 8}}, "explaining_quantities": {"about": "These are for the first supercell, and the charges that came out stable, except those whose energy is only an estimate. Each functional relaxes from the last one's structure, and stops once it's predicted to gain under 8 meV more (16 in r²SCAN, after its first step), so distances may be a few hundredths of an Å off its own minimum, or still the last one's. One k-point can split bonds that should be equal, by as much as 6% for a soft centre in a narrow gap, and so a splitting of that size doesn't show a real distortion. A guest's move off its site may be false too. Orbitals are Kohn–Sham ones at the supercell's one k-point, which misses the band edges, and count from that functional's own valence-band top with no correction for the cell's charge, so they aren't transition levels. The nearest atoms needn't all be bonded.", "host_band_edges_on_r²SCAN's_structure_with_the_mean_potentials_aligned": {"r²SCAN": {"valence_band_top_eV": 0.0, "conduction_band_bottom_eV": 3.63}, "HSE06": {"valence_band_top_eV": -0.72, "conduction_band_bottom_eV": 4.02}}, "host_static_permittivity_in_r²SCAN_principal_values": [20.1, 29.1, 47.3], "r²SCAN": {"moments_and_shares": "within VASP's atomic spheres", "nearest_atoms_of_the_replaced_atom_Å": {"O": [1.84, 1.91, 1.99, 1.99, 2.13, 2.16]}, "by_charge": {"+2": {"is_settled": false, "nearest_atoms_Å": {"O": [2.0, 2.02, 2.03, 2.16, 2.2, 2.32]}, "guest_off_its_site_Å": 0.27, "largest_move_of_a_host_atom_Å": 0.75, "the_cell's_moment_μB": 0, "highest_filled_orbital": {"eV": -0.08, "percent_on_the_guest": 0}, "lowest_empty_orbital": {"eV": 1.7, "percent_on_the_guest": 27}}, "+1": {"nearest_atoms_Å": {"O": [2.05, 2.06, 2.08, 2.09, 2.13, 2.14]}, "guest_off_its_site_Å": 0.11, "largest_move_of_a_host_atom_Å": 0.26, "percent_of_the_trapped_carrier_on_the_guest": 1}, "0": {"nearest_atoms_Å": {"O": [2.02, 2.06, 2.08, 2.1, 2.16, 2.16]}, "guest_off_its_site_Å": 0.04, "largest_move_of_a_host_atom_Å": 0.21, "the_cell's_moment_μB": 0, "highest_filled_orbital": {"eV": -0.13, "percent_on_the_guest": 0}, "lowest_empty_orbital": {"eV": 2.26, "percent_on_the_guest": 27}}, "-2": {"nearest_atoms_Å": {"O": [2.13, 2.19, 2.22, 2.29, 2.43, 2.44]}, "guest_off_its_site_Å": 0.13, "largest_move_of_a_host_atom_Å": 0.42, "the_cell's_moment_μB": 0, "highest_filled_orbital": {"eV": 0.97, "percent_on_the_guest": 21}, "lowest_empty_orbital": {"eV": 3.74, "percent_on_the_guest": 0}}}}, "HSE06": {"moments_and_shares": "Hirshfeld's and Voronoi's, in our DFT code", "nearest_atoms_of_the_replaced_atom_Å": {"O": [1.83, 1.91, 1.98, 1.99, 2.12, 2.15]}, "by_charge": {"+2": {"is_settled": false, "nearest_atoms_Å": {"O": [1.97, 1.98, 2.0, 2.11, 2.16, 2.31]}, "guest_off_its_site_Å": 0.27, "largest_move_of_a_host_atom_Å": 0.76, "the_cell's_moment_μB": 0, "highest_filled_orbital": {"eV": -0.09, "percent_on_the_guest": 0}, "lowest_empty_orbital": {"eV": 3.18, "percent_on_the_guest": 26}}, "+1": {"nearest_atoms_Å": {"O": [2.02, 2.04, 2.06, 2.08, 2.12, 2.13]}, "guest_off_its_site_Å": 0.16, "largest_move_of_a_host_atom_Å": 0.26, "the_cell's_moment_μB": 1, "moment_on_the_guest_μB": 0.02, "highest_filled_orbital": {"eV": -0.15, "percent_on_the_guest": 0}, "lowest_empty_orbital": {"eV": 2.13, "percent_on_the_guest": 1}}, "0": {"nearest_atoms_Å": {"O": [1.98, 2.03, 2.05, 2.08, 2.14, 2.15]}, "guest_off_its_site_Å": 0.04, "largest_move_of_a_host_atom_Å": 0.18, "the_cell's_moment_μB": 0, "highest_filled_orbital": {"eV": -0.15, "percent_on_the_guest": 0}, "lowest_empty_orbital": {"eV": 3.66, "percent_on_the_guest": 24}}, "-2": {"nearest_atoms_Å": {"O": [2.11, 2.17, 2.21, 2.3, 2.45, 2.45]}, "guest_off_its_site_Å": 0.14, "largest_move_of_a_host_atom_Å": 0.42, "the_cell's_moment_μB": 0, "highest_filled_orbital": {"eV": 1.29, "percent_on_the_guest": 21}, "lowest_empty_orbital": {"eV": 4.89, "percent_on_the_guest": 0}}}}, "DD-RSH-CAM": {"moments_and_shares": "Hirshfeld's and Voronoi's, in our DFT code", "nearest_atoms_of_the_replaced_atom_Å": {"O": [1.82, 1.9, 1.98, 1.99, 2.12, 2.14]}, "by_charge": {"+2": {"is_settled": false, "nearest_atoms_Å": {"O": [1.96, 1.97, 1.99, 2.09, 2.15, 2.31]}, "guest_off_its_site_Å": 0.27, "largest_move_of_a_host_atom_Å": 0.76, "the_cell's_moment_μB": 0, "highest_filled_orbital": {"eV": -0.1, "percent_on_the_guest": 0}, "lowest_empty_orbital": {"eV": 4.2, "percent_on_the_guest": 27}}, "+1": {"nearest_atoms_Å": {"O": [2.0, 2.02, 2.05, 2.06, 2.11, 2.12]}, "guest_off_its_site_Å": 0.17, "largest_move_of_a_host_atom_Å": 0.26, "the_cell's_moment_μB": 1, "moment_on_the_guest_μB": 0.02, "highest_filled_orbital": {"eV": -0.16, "percent_on_the_guest": 0}, "lowest_empty_orbital": {"eV": 3.83, "percent_on_the_guest": 2}}, "0": {"nearest_atoms_Å": {"O": [1.97, 2.02, 2.04, 2.07, 2.11, 2.13]}, "guest_off_its_site_Å": 0.06, "largest_move_of_a_host_atom_Å": 0.16, "the_cell's_moment_μB": 0, "highest_filled_orbital": {"eV": -0.15, "percent_on_the_guest": 0}, "lowest_empty_orbital": {"eV": 4.73, "percent_on_the_guest": 24}}, "-2": {"nearest_atoms_Å": {"O": [2.1, 2.16, 2.19, 2.32, 2.46, 2.47]}, "guest_off_its_site_Å": 0.15, "largest_move_of_a_host_atom_Å": 0.42, "the_cell's_moment_μB": 0, "highest_filled_orbital": {"eV": 1.45, "percent_on_the_guest": 23}, "lowest_empty_orbital": {"eV": 5.78, "percent_on_the_guest": 0}}}}}, "structure": {"host": {"relaxed_in": "r²SCAN", "relaxed_by": "our DFT code", "cell": {"a": 12.823, "b": 4.867, "c": 5.535, "beta": 103.8}, "sites": [["Ta", "8f", 0.1403, 0.2463, 0.2657], ["O", "4e", 0, 0.1033, 0.25], ["O", "8f", 0.1103, 0.4453, 0.9752], ["O", "8f", 0.2049, 0.0705, 0.6276]], "starting_structure": "a calculated one from the Open Quantum Materials Database"}, "defect_in_r²SCAN": {"supercell_vectors_Å": [[6.411, -7.301, 0.028], [-7.755, -2.434, 5.341], [-5.068, -7.301, -5.397]], "the_16_nearest_atoms_from_the_guest_by_charge_Å": {"+2, not settled": [["O", -1.87, -0.72, -0.02], ["O", 0.02, 1.17, -1.64], ["O", 1.18, -1.47, -0.77], ["O", 0.4, -0.61, 2.04], ["O", 0.19, 1.9, 1.09], ["O", 1.62, 1.42, 0.87], ["O", -0.95, -1.46, -2.66], ["O", -0.53, -3.11, 1.16], ["O", 2.89, -1.09, 1.35], ["O", -2.74, 1.72, -1.22], ["Ta", 2.3, 0.25, 2.68], ["Ta", -3.53, 0.26, -0.14], ["Ta", 0.81, -2.22, -2.71], ["Ta", -0.59, -2.24, 2.79], ["O", 2.62, 1.81, -1.95], ["Ta", 3.05, -2.2, -0.14]], "+1": [["O", -1.88, -0.79, -0.19], ["O", -0.77, 1.65, 0.98], ["O", 1.01, -1.58, -0.89], ["O", -0.1, 0.88, -1.89], ["O", 0.32, -0.82, 1.94], ["O", 1.86, 0.93, 0.52], ["Ta", 2.23, 0.07, 2.48], ["O", 2.81, -1.42, 1.3], ["O", -0.67, -3.31, 0.99], ["O", -2.86, 1.52, -1.39], ["O", -1.11, -1.67, -2.9], ["O", 0.97, 3.3, -0.85], ["Ta", -3.58, 0.02, -0.28], ["O", 2.39, 1.56, -2.19], ["Ta", -0.71, -2.43, 2.62], ["Ta", -0.67, 2.51, 2.62]], "0": [["O", -0.09, 0.92, -1.79], ["O", -1.88, -0.84, -0.13], ["O", -0.78, 1.61, 1.06], ["O", 1.02, -1.65, -0.81], ["O", 0.31, -0.84, 1.97], ["O", 1.87, 0.91, 0.59], ["Ta", 2.21, 0.05, 2.53], ["O", 2.81, -1.45, 1.36], ["O", -1.11, -1.7, -2.81], ["O", -2.88, 1.49, -1.33], ["O", 0.99, 3.28, -0.77], ["Ta", -3.57, -0.01, -0.22], ["O", -0.68, -3.37, 1.07], ["O", 2.5, 1.57, -2.13], ["Ta", -0.7, -2.45, 2.66], ["Ta", 0.63, 2.45, -2.72]], "-2": [["O", -0.01, 1.01, -1.88], ["O", -1.97, -0.94, -0.12], ["O", -0.68, 1.77, 1.15], ["O", 1.28, -1.7, -0.83], ["O", 2.09, 1.0, 0.75], ["O", 0.49, -0.84, 2.24], ["O", -0.95, -1.65, -2.71], ["O", -2.74, 1.53, -1.24], ["Ta", 2.27, 0.08, 2.6], ["O", -0.51, -3.27, 1.13], ["Ta", -3.5, 0.03, -0.15], ["O", 2.94, -1.43, 1.44], ["O", 1.13, 3.33, -0.7], ["Ta", 0.82, -2.38, -2.65], ["Ta", -0.55, -2.39, 2.76], ["O", 2.63, 1.62, -2.04]]}}}, "notes": {"on all the methods": ["Charges from +2 to −2 were calculated, in a supercell of 70 atoms whose images lie 9.7 Å apart. There, at one mean-value k-point, away from Γ, VASP relaxed 71 defect structures with PBEsol, and then, with r²SCAN, the best at each charge that the defect held. A relaxation stops, often at its first step in the second functional, once it is predicted to gain under 4 meV more in the first or 8 meV in the second (16 after its first step), and that gain is counted. One that runs out of steps may have up to 50 meV left. The size correction (after Kumagai and Oba) uses a static permittivity of 20 to 47 by axis. Of the structures in PBEsol, 24 began from random distortions, at charges of +2, 0, −1 and −2, and eleven of these came to no usable end. Where PBEsol left other forms near the best there, the lowest few were relaxed in r²SCAN too. Last, one in PBEsol began from the best structure of a nearby charge. That stage found no clearly lower state that is counted. Since the first supercell's size can decide between close structures, one more of them, at a charge of +2, was relaxed in r²SCAN in a larger one too. No clearly lower state came of that.", "Spin–orbit coupling is left out, and could move a level in the 6p shell of Bi by half an eV or more, though hardly one in its 6s shell.", "An electron that might trap itself beside it wasn't sought.", "This Bi has no valence electron left to give once the defect's charge is 0, so at +2 the further holes are on the host's atoms.", "Only the nearest neighbours are listed, so longer bonds may be left out.", "Every value leaves out spin–orbit coupling, which in r²SCAN narrows the host's gap by 0.03 eV (1%).", "The host was relaxed with its symmetry kept. On a coarser k-mesh that both codes took, VASP's gap with the supercell's PAW files differs from our DFT code's in HSE06 by −0.093 eV (−2.0%), and in DD-RSH-CAM by −0.162 eV (−2.9%). The conduction-band bottom is set by our DFT code's gap, so depths below it from VASP's cells would change by as much against VASP's own.", "DD-RSH-CAM's share of exact exchange comes from the electronic permittivity in r²SCAN, and wasn't made self-consistent. Fitted to the screening in the random-phase approximation on r²SCAN's bands, its inverse range is 1.43 Å⁻¹.", "The search can still miss a lower structure. In 91 settled defects of a random sample, twelve further random starting structures at each charge that they held lowered the least energy at some Fermi level by over 0.1 eV in 11, in r²SCAN's first supercell. The median of those falls was 0.4 eV (17% of the gap), and the largest 1.9 eV. Counting unstable charges too, 27 of 424 states fell by over 0.1 eV. This record's values include no such further random structures.", "To scale any error here, 0.1 eV is 2.1% of this crystal's gap in HSE06. The tests and other runs of ours that the methods' notes cite mostly used earlier builds of the programs."], "on r²SCAN": ["Aligned by the mean electrostatic potential, HSE06's valence-band top lies 0.72 eV below r²SCAN's, and its conduction-band bottom 0.39 eV above r²SCAN's, whose gap is 3.63 eV with the supercell's settings. Unless it is said below, a deep level stays put while those edges move, so its depth changes by that edge's shift.", "With r²SCAN, VASP also relaxed the states that are stable or nearly so in a larger supercell, of 168 atoms whose images lie 12.8 Å apart, and corrected them likewise. That changed their energies by +0.19 eV at +2, +0.04 eV at +1 with the hole trapped, 0.00 eV at 0, 0.00 eV at −1 and +0.06 eV at −2. The results include those changes, while the structures and the relaxation that follows a capture are the first cell's. Any other charge takes the change of the nearest one that was repeated without a trapped carrier. Counting from the valence-band top, the first cell alone gave (+2/+1) unsettled at 0.18 eV; (+1/0) at 0.70 eV; (0/−2) at 2.30 eV.", "At the level (+1/0) the hole is localised on a single O (one with 1 Bi and 1 Ta neighbours). Its energy is taken from the orbital that it empties, in the distorted cell with that orbital filled, since r²SCAN would spread it out, and moves with the valence-band top from r²SCAN to HSE06. The level (0/−2) takes more than one electron at once (negative U), and there the charge −1 lies 0.14 eV higher.", "At a charge of 0, it has 6 O at 2.02 to 2.16 Å, where Ta had 6 O at 1.84 to 2.15 Å. At a charge of +2, it has 6 O at 2.00 to 2.32 Å, where Ta had 6 O at 1.84 to 2.15 Å, and lies 0.3 Å off the site, and one O atom has moved 0.8 Å off its site, and two O have formed a bond of 1.53 Å. At a charge of −2, it has 6 O at 2.13 to 2.44 Å, where Ta had 6 O at 1.84 to 2.15 Å. At a charge of +1 the defect has the localised hole. 75% of its orbital is on one O, with 7% on another O nearby. The first O's bond to Ta, of 1.93 Å, lengthens by 0.20 Å, and its bond to Bi, of 2.02 Å, lengthens by 0.07 Å.", "At a charge of −1 the defect can capture a hole from the valence-band top, which frees 2.48 eV. The atoms then move, by 1.8 amu^½ Å in mass-weighted distance, and give 0.93 eV to phonons, so the emission peaks at 1.54 eV. Of that relaxation, 0.29 eV is the correction for the cell's size, mostly for the ions' polarisation beyond it. The motion and its forces are only those within the cell. By the forces that set off that motion, the phonons' mean energy is 70 meV, and so the Huang–Rhys factor is 13. That makes the band 0.60 eV wide at half its height in the cold, and 0.64 eV at 300 K. The two states' parabolas cross 0.64 eV up, which is the classical barrier to capture without light. Any error in HSE06's gap passes into these energies. This capture is at the level (0/−1), 2.48 eV above the valence-band top and 2.26 eV below the conduction-band bottom. That isn't among the levels above, since the state at a charge of −1 misses being stable by 0.14 eV where it comes nearest. In that state, with one unpaired electron and 75% of the atoms' spin on one Bi and five O, it has 6 O at 2.09 to 2.32 Å, where Ta had 6 O at 1.84 to 2.15 Å. Stiff modes rule the phonons' mean energy, so the Huang–Rhys factor is a lower bound. The hole is taken from its band's edge, though by this method it first traps itself in this crystal, by 0.50 eV, which would lower the zero-phonon line by as much. In our tests of an earlier version of this method in GaN, emission peaks were 0.15 to 0.9 eV too low, or 4 to 26% of its gap.", "At a charge of +2, some of the holes are in a bond between the host's own O atoms. In r²SCAN the lowest such bond that we found in the perfect crystal, calculated likewise, has its own level (+2/0) 0.56 eV above the valence-band top. The defect's state in r²SCAN lies 0.44 eV higher than it would with such holes in such bonds far away, so they are taken as the host's, and that method counts no charge from +2 up. By this method a hole also traps itself in the perfect crystal, by 0.50 eV, so no more than the rest of its depth binds it to the defect. Whether a charge more positive than +1 is stable isn't known, since that turns on an energy that this method can't give.", "These numbers aren't settled, and are only for information. With the Fermi level at the valence-band top, the formation energy came out at 2.10 eV at a charge of +2. Counted from the valence-band top, the runs put the level (+2/+1) at 0.03 eV.", "O₂ is taken as no richer than at 1000 K and 1 bar, and all else is at 0 K. With the Fermi level less than 1.01 eV below the conduction-band bottom its energy is below zero, so it would form until it had pushed the Fermi level back.", "In such a compound of Ta, HSE06's gap may be too wide as well as too narrow, and the levels' depths err with it. The edges' error also passes into the formation energies of charged states, and of those with a shallow or localised carrier.", "The chemical potentials rest on energies at 0 K in r²SCAN, by our DFT code, of the elements, the host and any competing phases, each relaxed within its symmetry and searched for lower magnetic states in small cells. Those phases were picked from lists of known and predicted crystals by earlier calculations and learned potentials' estimates, so one may have been missed. Unmeasured cells that seem to be only the host with a little of the guest weren't counted.", "Between the charges +2 and 0 this Bi's Bader charge changes by only 0.06 e, so the carriers that make that difference probably lie mostly on the host's atoms."], "on HSE06": ["Our DFT code then relaxed the perfect cell and six of the defect's structures in HSE06, on the same lattice. The perfect cell's atoms moved by up to 0.04 Å, which gained 0.10 eV, and the defect's structures were given the same moves beforehand. The valence-band top and the gap of 4.75 eV are HSE06's by our DFT code for the crystal's own cell, whose atoms were relaxed likewise, but on a k-mesh and with its symmetry kept. That widened the gap by 0.01 eV.", "At a charge of +2, some of the holes are in a bond between the host's own O atoms. In HSE06 the lowest such bond that we found in the perfect crystal, calculated likewise, has its own level (+2/0) 0.67 eV above the valence-band top. The defect's state in HSE06 lies 0.39 eV higher than it would with such holes in such bonds far away, so they are taken as the host's, and that method counts no charge from +2 up. Whether a charge more positive than +1 is stable isn't known.", "At each structure's end our DFT code searched for a lower electronic state, with the net spin free. The atoms were held in that search, so it can miss a state that is lower only once they have moved. For the states that count it found none more than 0.03 eV lower.", "With r²SCAN, VASP also relaxed the states that are stable or nearly so in a larger supercell, of 168 atoms whose images lie 12.8 Å apart, and corrected them likewise. That changed their energies by +0.19 eV at +2, +0.04 eV at +1, 0.00 eV at 0, 0.00 eV at −1 and +0.06 eV at −2. HSE06 wasn't run in that cell, and its energies at those charges are given the same changes. Any other charge takes the change of the nearest one that was repeated without a trapped carrier. Where its own hole is spread and not trapped, that state takes the change of the one without it.", "As the Fermi level rises through the gap, the defect's charge seems to go from +2 to +1, then 0, then −2. (+2/+1) isn't settled, and came out 0.34 eV above the valence-band top and 4.41 eV below the conduction-band bottom. (+1/0) lies 0.61 eV above the valence-band top and 4.14 eV below the conduction-band bottom. (0/−2) lies 2.42 eV above the valence-band top and 2.33 eV below the conduction-band bottom. It takes more than one electron at once (negative U), and there the charge −1 lies 0.23 eV higher.", "Counting from the valence-band top, the study from r²SCAN's energies, in HSE06's gap of 4.74 eV on r²SCAN's structure, has (+2/+1) unsettled at 0.03 eV; (+1/0) at 0.67 eV; (0/−2) at 2.34 eV. That study's energy at a charge of +1 isn't plain r²SCAN's, whose self-interaction tends to spread a carrier. The trapped hole's energy is taken from its orbital, as calculated in the same structure without that carrier. Not all of that study's levels are settled.", "At a charge of 0, it has 6 O at 1.98 to 2.15 Å, where Ta had 6 O at 1.83 to 2.15 Å. At a charge of +1, with one unpaired electron and 82% of the atoms' spin on one O, it has 6 O at 2.02 to 2.13 Å, where Ta had 6 O at 1.83 to 2.15 Å. At a charge of +2, it has 6 O at 1.97 to 2.31 Å, where Ta had 6 O at 1.83 to 2.15 Å, and lies 0.3 Å off the site, and one O atom has moved 0.8 Å off its site, and two O have formed a bond of 1.49 Å. At a charge of −2, it has 6 O at 2.11 to 2.45 Å, where Ta had 6 O at 1.83 to 2.15 Å.", "The defect's own relaxation in HSE06 gained 0.08 eV at +2, 0.05 eV at +1, 0.03 eV at 0, 0.02 eV at −1 and 0.01 eV at −2. With self-interaction taken out, the study in r²SCAN traps a hole 0.67 eV from the valence-band top, at a charge of +1. Methods can differ by half an eV or more on such a carrier, even on one structure.", "The following capture's numbers are only for information, and aren't settled, since one of its two states isn't counted as stable. At a charge of −1 the defect can capture an electron from the conduction-band bottom, which frees 2.56 eV. The atoms then move, by 2.1 amu^½ Å in mass-weighted distance, and give 1.04 eV to phonons, so the emission peaks at 1.52 eV. Of that relaxation, 0.35 eV is the correction for the cell's size, mostly for the ions' polarisation beyond it. The motion and its forces are only those within the cell. By the forces that set off that motion, the phonons' mean energy is 85 meV, and so the Huang–Rhys factor is 12. That makes the band 0.70 eV wide at half its height in the cold, and 0.73 eV at 300 K. The two states' parabolas cross 0.56 eV up, which is the classical barrier to capture without light. Any error in HSE06's gap passes into these energies. This capture is at the level (−1/−2), 2.19 eV above the valence-band top and 2.56 eV below the conduction-band bottom. That isn't among the levels above, since the state at a charge of −1 misses being stable by 0.23 eV where it comes nearest. In that state, with one unpaired electron and 67% of the atoms' spin on one Bi and four O, it has 6 O at 2.05 to 2.31 Å, where Ta had 6 O at 1.83 to 2.15 Å.", "In such a compound of Ta, HSE06's gap may be too wide as well as too narrow, and the levels' depths err with it.", "The search can miss holes that are trapped on separate anions, and the hybrid was given a further start for them only where its notes say so, on one choice of atoms. So a state with several holes may lie lower than any here, by some tenths of an eV or more, which would move or add levels on the valence band's side."], "on DD-RSH-CAM": ["Our DFT code then relaxed the perfect cell and six of the defect's structures in DD-RSH-CAM, on the same lattice. The perfect cell's atoms moved by up to 0.07 Å, which gained 0.39 eV, and the defect's structures were given the same moves beforehand. The valence-band top and the gap of 5.64 eV are DD-RSH-CAM's by our DFT code for the crystal's own cell, whose atoms were relaxed likewise, but on a k-mesh and with its symmetry kept. That widened the gap by 0.02 eV. DD-RSH-CAM's share of exact exchange falls from 100% at short range to 19% at long range, which is the inverse of the crystal's electronic permittivity, and is half way between at 0.3 Å. Where a band edge is made of d levels whose shell isn't full, DD-RSH-CAM's gap can be far too wide: by 1 to 3 eV in the monoxides from MnO to NiO (Liu et al., 2020, J. Phys.: Condens. Matter 32, 015502). In our tests it is 0.7 eV too wide in TiO₂, whose shell is empty, and in LiCoO₂, whose cobalt has no moment, it is 6.5 eV where HSE06 gives 4.2.", "At a charge of +2, some of the holes are in a bond between the host's own O atoms. In DD-RSH-CAM the lowest such bond that we found in the perfect crystal, calculated likewise, has its own level (+2/0) 1.27 eV above the valence-band top. The defect's state in DD-RSH-CAM lies 0.29 eV higher than it would with such holes in such bonds far away, so they are taken as the host's, and that method counts no charge from +2 up. Whether a charge more positive than +1 is stable isn't known.", "At each structure's end our DFT code searched for a lower electronic state, with the net spin free. The atoms were held in that search, so it can miss a state that is lower only once they have moved. For the states that count it found none more than 0.03 eV lower.", "With r²SCAN, VASP also relaxed the states that are stable or nearly so in a larger supercell, of 168 atoms whose images lie 12.8 Å apart, and corrected them likewise. That changed their energies by +0.19 eV at +2, +0.04 eV at +1, 0.00 eV at 0, 0.00 eV at −1 and +0.06 eV at −2. DD-RSH-CAM wasn't run in that cell, and its energies at those charges are given the same changes. Any other charge takes the change of the nearest one that was repeated without a trapped carrier. Where its own hole is spread and not trapped, that state takes the change of the one without it.", "As the Fermi level rises through the gap, the defect's charge seems to go from +2 to +1, then 0, then −2. (+2/+1) isn't settled, and came out 0.78 eV above the valence-band top and 4.87 eV below the conduction-band bottom. (+1/0) lies 1.48 eV above the valence-band top and 4.16 eV below the conduction-band bottom. (0/−2) lies 3.06 eV above the valence-band top and 2.58 eV below the conduction-band bottom. It takes more than one electron at once (negative U), and there the charge −1 lies 0.28 eV higher.", "Counting from the valence-band top, the study from r²SCAN's energies, in HSE06's gap of 4.7 eV, has (+2/+1) unsettled at 0.03 eV; (+1/0) at 0.67 eV; (0/−2) at 2.34 eV. That puts (+1/0) 4.07 eV and (0/−2) 2.40 eV below HSE06's conduction-band bottom. That study's energy at a charge of +1 isn't plain r²SCAN's, whose self-interaction tends to spread a carrier. The trapped hole's energy is taken from its orbital, as calculated in the same structure without that carrier. Not all of that study's levels are settled.", "At a charge of 0, it has 6 O at 1.97 to 2.13 Å, where Ta had 6 O at 1.82 to 2.14 Å. At a charge of +1, with one unpaired electron and 86% of the atoms' spin on one O, it has 6 O at 2.00 to 2.12 Å, where Ta had 6 O at 1.82 to 2.14 Å. At a charge of +2, it has 6 O at 1.96 to 2.31 Å, where Ta had 6 O at 1.82 to 2.14 Å, and lies 0.3 Å off the site, and one O atom has moved 0.8 Å off its site, and two O have formed a bond of 1.47 Å. At a charge of −2, it has 6 O at 2.10 to 2.47 Å, where Ta had 6 O at 1.82 to 2.14 Å.", "The defect's own relaxation in DD-RSH-CAM gained 0.14 eV at +2, 0.09 eV at +1, 0.05 eV at 0, 0.03 eV at −1 and 0.03 eV at −2. With self-interaction taken out, the study in r²SCAN traps a hole 0.67 eV from the valence-band top, at a charge of +1. Methods can differ by half an eV or more on such a carrier, even on one structure.", "The following capture's numbers are only for information, and aren't settled, since one of its two states isn't counted as stable. At a charge of −1 the defect can capture an electron from the conduction-band bottom, which frees 2.86 eV. The atoms then move, by 2.3 amu^½ Å in mass-weighted distance, and give 1.16 eV to phonons, so the emission peaks at 1.71 eV. Of that relaxation, 0.38 eV is the correction for the cell's size, mostly for the ions' polarisation beyond it. The motion and its forces are only those within the cell. By the forces that set off that motion, the phonons' mean energy is 86 meV, and so the Huang–Rhys factor is 13. That makes the band 0.74 eV wide at half its height in the cold, and 0.77 eV at 300 K. The two states' parabolas cross 0.63 eV up, which is the classical barrier to capture without light. Any error in DD-RSH-CAM's gap passes into these energies. This capture is at the level (−1/−2), 2.78 eV above the valence-band top and 2.86 eV below the conduction-band bottom. That isn't among the levels above, since the state at a charge of −1 misses being stable by 0.28 eV where it comes nearest. In that state, with one unpaired electron and 71% of the atoms' spin on one Bi and four O, it has 6 O at 2.04 to 2.29 Å, where Ta had 6 O at 1.82 to 2.14 Å.", "The search can miss holes that are trapped on separate anions, and the hybrid was given a further start for them only where its notes say so, on one choice of atoms. So a state with several holes may lie lower than any here, by some tenths of an eV or more, which would move or add levels on the valence band's side."]}, "run_times": ["HSE06 single point, with a search for lower states, in our DFT code, 2 runs (70 atoms): 246 to 444 s each on 8 vCPUs (AMD EPYC, Intel Xeon).", "HSE06 relaxation, with a search for lower states, in our DFT code (70 atoms): 16 s on one H200.", "HSE06 band edges of the host in our DFT code (14 atoms): 24 s on 16 vCPUs (AMD EPYC).", "HSE06 relaxation of the host's own cell in our DFT code (14 atoms): 191 s on 8 vCPUs (Intel Xeon).", "HSE06 band edges of the host in our DFT code (14 atoms): 157 s on 8 vCPUs (Intel Xeon).", "HSE06 relaxation, with a search for lower states, in our DFT code, 6 runs (70 atoms): 427 to 1,359 s each on 8 vCPUs (AMD EPYC, Intel Xeon).", "DD-RSH-CAM single point, with a search for lower states, in our DFT code, 2 runs (70 atoms): 346 to 620 s each on 8 vCPUs (AMD EPYC, Intel Xeon).", "DD-RSH-CAM relaxation, with a search for lower states, in our DFT code, 7 runs (70 atoms): 625 to 2,096 s each on 8 vCPUs (AMD EPYC, Intel Xeon).", "DD-RSH-CAM band edges of the host in our DFT code (14 atoms): 86 s on 16 vCPUs (AMD EPYC).", "DD-RSH-CAM relaxation of the host's own cell in our DFT code (14 atoms): 487 s on 8 vCPUs (Intel Xeon).", "DD-RSH-CAM band edges of the host in our DFT code (14 atoms): 159 s on 8 vCPUs (AMD EPYC).", "HSE06 single point of a reference in our DFT code, 2 runs (1 to 2 atoms): 27 to 30 s each on 8 vCPUs (AMD EPYC).", "r²SCAN single point, with a search for lower states, in our DFT code, 5 runs (70 atoms): 41 to 120 s each on 8 vCPUs (AMD EPYC).", "r²SCAN single point of a reference in our DFT code, 2 runs (1 to 2 atoms): 4 to 5 s each on 8 vCPUs (AMD EPYC).", "G₀W₀ of the host in our DFT code (14 atoms): 18 s on 16 vCPUs (AMD EPYC).", "G₀W₀ of a doped supercell in our DFT code, 2 runs (70 atoms): 78 to 79 s each on 16 vCPUs (AMD EPYC)."]}